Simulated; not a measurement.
{"fragment": "Cl", "formula": "Cl", "face": "Al₃Ta(110)", "about": "Part of a network of reactions for the thermal atomic layer deposition of Al3Ta on itself. The slab was cut from the crystal at rev-vdW-DF2's lattice (a = 3.846, c = 8.550 Å), and is 8.1 Å thick, with its lowest 57% of atoms held and Al outermost. In rev-vdW-DF2 it had the lowest surface energy of 23 endings of 9 low-index faces that aren't polar, each in its smallest cell, at chemical potentials midway between those of the film's equilibria with its two neighbouring solids. In rev-vdW-DF2's tests of this slab with Cl, CO and an adatom, a finer k-mesh than the energies' moved an energy of adsorption by up to 0.01 eV (0.7%), a wider cell (where the site was the same) by 0.01 eV (0.6%), and more held layers by 0.04 eV (2.3%), where the percentages are of those energies' mean size.", "method": "Plane-wave PAW DFT. rev-vdW-DF2 made the structures and vibrations, from starts that learned potentials proposed, and r²SCAN+rVV10, optB88-vdW and RPBE are single points on those structures. optB88-vdW is close kin to rev-vdW-DF2, so their agreement shows little, and RPBE has no dispersion, so it binds large fragments too weakly. A star marks what is adsorbed. Each fragment is alone in its cell on a clean face, where a film that grows is crowded and rough. Energies are electronic, with no zero-point energy unless they say so. The slab is Al66Ta18, with its lowest 48 atoms held, in a cell of 1.40 nm² by 22.5 Å, with a dipole correction. Its k-mesh is 2×2 shifted for structures and 3×3 for energies, which are extrapolated from a Gaussian smearing of 0.2 eV. Each energy had a search for lower electronic states. rev-vdW-DF2's also tested for a magnet, and the other methods have spin only where it found one. Free molecules and solids were relaxed in rev-vdW-DF2 too, in cells and meshes of their own, and each method has one cutoff for them and the slab. Atoms count as bonded within 1.22 times the sum of their covalent radii plus 0.1 Å, and hollows of different stacking aren't told apart. Wavenumbers are with the slab held still, so by the reduced mass the stretch of a bond to one of its atoms is too low, by up to about half where that atom is much the lighter.", "search": "The learned potential PET-MAD relaxed 32 starts, which were made by docking it at random sites. Another learned potential relaxed 48 more starts. DFT relaxed 2 of the proposed structures.", "known_errors": ["Against 9 binding energies of H, O and small molecules on Ru, Rh and Ir, derived from measurements, the mean absolute error was 0.33 eV (29% of the mean size) in rev-vdW-DF2, 0.49 (43%) in r²SCAN+rVV10, 0.33 (29%) in optB88-vdW and 0.29 (25%) in RPBE. In rev-vdW-DF2, all of them were too strong. RPBE's error is mostly that of NH₃ and two alkanes, which it binds too weakly or not at all. In rev-vdW-DF2, 7 differences between them of over 0.2 eV (0.61 on average) were 25% off, and 100% had the right sign. So rev-vdW-DF2 missed our pass mark (0.2 eV and 25%, with differences under 50% off and 85% right in sign). Trends between faces are barely tested. No measured case had a halogen, a precursor or a large ligand, or was on Mo or a compound.", "A random 75 early fragments were searched again, about three times as hard and from another seed. In rev-vdW-DF2 that found a state over 0.1 eV lower (3% of a mean formation energy) in 6 of them, by at most 0.8 eV. The larger ones among them had had about 50 to 65 starts on PET-MAD, where later ones have 112."], "adsorption_energy_eV": {"reaction": "Cl(g) → Cl*", "unpaired_electrons_in_the_gas": 1, "rev-vdW-DF2": -3.9, "r²SCAN+rVV10": -3.92, "optB88-vdW": -3.9, "RPBE": -3.54, "range": "0.38 eV, 10% of their mean size (0.02 eV without RPBE)", "signs": "agree"}, "formation_energy_eV": {"reaction": "HCl(g) → Cl* + 0.5 H2(g)", "rev-vdW-DF2": -1.62, "r²SCAN+rVV10": -1.65, "optB88-vdW": -1.69, "RPBE": -1.34, "range": "0.35 eV, 22% of their mean size (0.07 eV without RPBE)", "signs": "agree"}, "desorption": {"about": "Whole, by detailed balance with an ideal gas, assuming that every collision sticks with no barrier, on 15 sites a nm². It may react sooner. The adsorbate's atoms vibrate harmonically on a rigid slab, with imaginary modes and those under 50 cm⁻¹ raised to that, which understates the entropy of what is loosely bound.", "°C": [200, 300, 400], "rev-vdW-DF2_zero_point_change_on_adsorbing_eV": 0.02, "free_energy_of_adsorption_at_10_Pa_eV": {"rev-vdW-DF2": [-2.92, -2.72, -2.52], "r²SCAN+rVV10": [-2.94, -2.74, -2.54], "optB88-vdW": [-2.92, -2.72, -2.52], "RPBE": [-2.56, -2.36, -2.16]}, "log10_rate_constant_per_s": {"rev-vdW-DF2": [-27.0, -19.8, -14.8], "r²SCAN+rVV10": [-27.2, -20.0, -15.0], "optB88-vdW": [-27.0, -19.8, -14.8], "RPBE": [-23.2, -16.7, -12.1], "range": [4.0, 3.3, 2.9], "range_without_RPBE": [0.2, 0.2, 0.2]}}, "in_rev-vdW-DF2": {"bonded": "Cl to 2 Al", "bonds_to_the_slab_Å": {"Cl1–Al(s)": [2.41, 2.41]}, "bader_charge_e": -0.88, "work_function_eV": {"clean": 4.01, "with_it": 4.26}, "largest_move_of_a_slab_atom_Å": 0.09, "wavenumbers_cm-1": "77 92 222", "poses_and_their_eV_above_it_on_the_structures_mesh": [["Cl to 2 Al", 0.0], ["Cl to 1 Al", 0.08]], "structure_Å": "Cl1 0.00 0.00 2.05; Al(s) 1.37 0.27 0.09; Al(s) -1.37 0.27 0.09"}, "run_times": ["a search for a fragment's poses with the learned potential PET-MAD (85 atoms): 75 s on 16 vCPUs (Intel Xeon).", "relaxations with a learned potential, and not DFT (85 atoms): 6 s on one shared H100.", "rev-vdW-DF2 relaxation of a slab, 3 runs (84 to 85 atoms): 35 to 57 s each on 16 vCPUs (AMD EPYC, Intel Xeon).", "rev-vdW-DF2 single point on a slab, with a search for lower electronic states, 4 runs (84 to 85 atoms): 15 to 533 s each on 16 vCPUs (AMD EPYC, Intel Xeon).", "r²SCAN+rVV10 single point on a slab, with a search for lower electronic states, 2 runs (84 to 85 atoms): 89 to 100 s each on 16 vCPUs (AMD EPYC).", "optB88-vdW single point on a slab, with a search for lower electronic states, 2 runs (84 to 85 atoms): 43 to 128 s each on 16 vCPUs (AMD EPYC, Intel Xeon).", "RPBE single point on a slab, with a search for lower electronic states, 2 runs (84 to 85 atoms): 25 to 47 s each on 16 vCPUs (AMD EPYC).", "rev-vdW-DF2 force constants of an adsorbate by finite differences in the DFT code (85 atoms): 110 s on 16 vCPUs (AMD EPYC)."]}